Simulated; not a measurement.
{"formula": "CsTmZnTe3", "space_group": "Cmcm", "property": "doping limits", "method": {"name": "r²SCAN+rVV10 supercells of the charged native defects, at one k-point, corrected for their size, and set against HSE06's band edges", "program": "VASP 6.6.1, with our DFT code for the band edges and the permittivity, and pydefect 0.10.1 for the correction", "known_error": "Where two crystals' limits differed by 0.75 eV or more, the one with the lower value had reached the higher measured carrier density in 26 of 26 p-type pairs, mostly against three oxides, and 36 of 47 n-type ones, and in wide gaps the limits can be too hopeful by 0.7 eV or more."}, "notes": ["The limits are from vacancies of Cs, Tm, Zn and Te; interstitial Cs, Tm, Zn and Te; the antisites Te on Cs, Te on Tm, Te on Zn, Cs on Te, Tm on Te, Tm on Cs, Tm on Zn, Zn on Te, Zn on Cs and Zn on Tm. Net charges are in brackets, with any spin. With its electrons paired, each is taken at its usual charges, or, if it has none, at growing charges of both signs, up to one that is too great for it, and beyond 4 only as far as its ions' full charges lead. Unpaired electrons are tried where one of those states has a level for them. A listed state needn't be the defect's stable one anywhere in the gap, and at a high charge may include carriers that the host traps beside it. The supercell has 48 atoms, and its images lie 10.6 Å apart. There, at one mean-value k-point, away from Γ, VASP relaxed 121 defect structures with PBEsol, and then, with r²SCAN+rVV10, each defect's best at each charge that it held. A relaxation stops, often at its first step in the second functional, once it is predicted to gain under 4 meV more in the first or 8 meV in the second, and that gain is counted. One that runs out of steps may have up to 50 meV left. The size correction (after Kumagai and Oba) uses a static permittivity of 7.1 to 13.5 by axis.", "A limit is the Fermi level at which the first of these native defects costs nothing, and says nothing of whether a dopant dissolves or is shallow.", "The remaining notes are on the crystal's structure and ground state.", "Tm is calculated as trivalent, with its 4f electrons held in the core, so their moment and levels are left out. Its PAW file is pslibrary's, regenerated with an added f projector that was set by agreement with VASP.", "Tm's empty 4f level may really lie below the conduction band, and narrow the gap.", "The gap in r²SCAN+rVV10 is typically 20 to 30% too narrow, by our tests.", "With spin–orbit coupling a gap in r²SCAN+rVV10 is usually too narrow, so it needn't be nearer the real one than the gap without.", "The ground state's values with spin–orbit coupling are our DFT code's without it, plus the changes that VASP finds in r²SCAN, since our DFT code can't add it with our PAW files that hold 4f electrons in the core."], "caution": "The crystal's structure or ground state is in some doubt; see the notes after the results.", "structure": {"cell": {"a": 4.346, "b": 16.742, "c": 11.509}, "sites": [["Cs", "4c", 0, 0.2549, 0.25], ["Tm", "4a", 0, 0, 0], ["Zn", "4c", 0, 0.5401, 0.25], ["Te", "4c", 0, 0.9419, 0.25], ["Te", "8f", 0, 0.3784, 0.5547]], "relaxed_in": "r²SCAN+rVV10", "starting_structure": "a measured one from the Crystallography Open Database"}, "values": {"host_band_gap_eV": 2.09, "p_type_limit_above_valence_band_eV": -0.56, "n_type_limit_below_conduction_band_eV": 0.41, "growth_for_these_limits": "the best for each doping"}, "ground_state": {"method": "r²SCAN+rVV10", "program": "our DFT code", "energy_above_hull_meV_per_atom": 0, "magnetic_order_without_4f_moments": "none"}, "notes_on_the_results": {"notes": ["Aligned by the mean electrostatic potential, HSE06's valence-band top lies 0.22 eV below r²SCAN+rVV10's, and its conduction-band bottom 0.16 eV above r²SCAN+rVV10's, whose gap is 1.71 eV with the supercell's settings. These values leave out spin–orbit coupling, which narrows the ground state's gap by 0.24 eV. The 4f electrons of Tm are held in the core, so any band edge, level or trapping that they would bring is left out. The chemical potentials are bounded by the crystal's competing phases, calculated in our DFT code with r²SCAN+rVV10 at 0 K. Any lower form of its own formula is ignored.", "p-type limit: −0.56 eV, counted from the valence-band top into the gap, and so inside the band. Only with the Fermi level there would interstitial Zn (2+) and Te on Tm (+) cost nothing. This is in the growth that favours p-type doping most, with chemical potentials, counted from the elements at 0 K, of −2.27 eV for Cs, −3.92 eV for Tm, −1.06 eV for Zn and −0.17 eV for Te, in equilibrium with solid CsTmTe₂ (structure by analogy) and solid CsTm₃Te₅ (structure by analogy). The limit depends on how stable solid CsTmTe₂ and solid CsTm₃Te₅ really are, for which only a predicted structure was used.", "In that growth, with the Fermi level at the valence-band top, the formation energies, in the order in which the donors would pin it, are 1.12 eV for interstitial Zn (2+), 0.56 eV for Te on Tm (+), 0.70 eV for Tm on Zn (+), 1.45 eV for Tm on Cs (2+), 1.46 eV for the Te vacancy (2+), 2.21 eV for Cs on Te (3+), 1.59 eV for Te on Zn (2+), 2.49 eV for interstitial Tm (3+), 2.68 eV for Cs on Te (2+, spin 1/2), 6.80 eV for Tm on Te (5+), 6.10 eV for Tm on Te (4+, spin 1/2), 3.14 eV for Zn on Te (2+), 1.63 eV for Te on Cs (+), 3.29 eV for interstitial Tm (2+, spin 1/2), 1.73 eV for Te on Zn (+, spin 1/2), 5.54 eV for Tm on Te (3+), 1.89 eV for Zn on Cs (+), 1.92 eV for interstitial Zn (+, spin 1/2), 1.93 eV for interstitial Cs (+), 2.68 eV for Tm on Cs (+, spin 1/2), 3.03 eV for Cs on Te (+), 6.17 eV for Tm on Te (2+, spin 1/2), 3.83 eV for Zn on Te (+, spin 1/2) and 6.87 eV for Tm on Te (+). Where a defect costs more at a greater charge, by these energies it never takes that charge with the Fermi level in the gap. Interstitial Zn (2+) has 4 Te at 2.64 to 3.04 Å.", "n-type limit: 0.41 eV, counted from the conduction-band bottom into the gap. With the Fermi level there, the Zn vacancy (2−) costs nothing. This is in the growth that favours n-type doping most, with chemical potentials, counted from the elements at 0 K, of −1.50 eV for Cs, −2.66 eV for Tm, 0.00 eV for Zn and −1.20 eV for Te, in equilibrium with elemental Zn, solid TmZn₁₂ from the Materials Project and solid Cs₂ZnTe₂ (structure by analogy).", "In that growth, with the Fermi level at the conduction-band bottom, the formation energies, in the order in which the acceptors would pin it, are −0.82 eV for the Zn vacancy (2−), −0.36 eV for the Tm vacancy (3−), 0.07 eV for the Cs vacancy (−), 0.25 eV for Zn on Tm (2−, spin 1/2), 0.17 eV for Zn on Tm (−), 0.94 eV for the Tm vacancy (2−, spin 1/2), 1.57 eV for Te on Tm (3−), 1.98 eV for Zn on Te (3−, spin 1/2), 1.42 eV for the Te vacancy (2−), 2.26 eV for Te on Cs (3−), 1.77 eV for Zn on Te (2−), 2.21 eV for Te on Cs (2−, spin 1/2), 2.30 eV for Te on Tm (2−, spin 1/2), 2.54 eV for interstitial Te (2−), 1.66 eV for the Te vacancy (−, spin 1/2), 1.97 eV for Zn on Te (−, spin 1/2), 6.30 eV for Tm on Te (3−), 2.69 eV for Te on Cs (−), 2.87 eV for interstitial Te (−, spin 1/2), 5.77 eV for Tm on Te (2−, spin 1/2), 2.93 eV for Te on Tm (−), 3.57 eV for Cs on Te (−) and 5.49 eV for Tm on Te (−, spin 1). Where a defect costs more at a greater charge, by these energies it never takes that charge with the Fermi level in the gap. Around the Zn vacancy (2−), its 4 nearest Te (at first 2.63 to 2.72 Å away) move about 0.1 Å outwards.", "Te on Cs (3+), Te on Cs (2+), Te on Tm (3+), Te on Tm (2+), Te on Zn (4+), Te on Zn (3+), Zn on Te (4+) and Zn on Te (3+) are left out, since each doesn't hold that charge here, and takes electrons from the valence band or from distant atoms. Te on Tm (5−), Te on Tm (4−), Cs on Te (3−), Cs on Te (2−) and Zn on Te (4−) are left out, since each doesn't hold that charge here, and gives electrons to the conduction band or to distant atoms. Whether a defect holds a charge was tested only in PBEsol or r²SCAN, so a state that is left out might be held with the Fermi level between r²SCAN's band edge and HSE06's. The p-type limit lies beyond r²SCAN's own band edge, so such a state could pin the Fermi level sooner. A hole or an electron in a wide orbital that is made of a band's own states is taken to move with that band's edge from r²SCAN to HSE06. The formation energies above include that change, which is 0.22 eV for the Tm vacancy (2−, spin 1/2) and 0.16 eV for Tm on Te (2−, spin 1/2).", "The remaining notes are on the crystal's structure and ground state.", "The ground state's band edges weren't searched for again with spin–orbit coupling, so its gap with that may be too wide."]}, "run_times": {"this_property": ["Our DFT code, r²SCAN single point, 2 runs (12 atoms): 7 s (24 k-points) and 13 s (120 k-points) on 4 vCPUs (AMD EPYC).", "Our DFT code, r²SCAN single point with band energies (12 atoms, 24 k-points, bands at 49 k-points): 9 s on 16 vCPUs (Intel Xeon).", "Our DFT code, r²SCAN single point with band energies, 2 runs (12 atoms): 7 s (24 k-points, bands at 8 k-points) and 18 s (81 k-points, bands at 4 k-points) on 4 vCPUs.", "Our DFT code, HSE06 single point with band energies (12 atoms, 24 k-points, bands at 1 k-point): 2.1 min on 16 vCPUs (Intel Xeon).", "Our DFT code, r²SCAN DFPT Γ-point phonons, permittivity and Born charges with their ground state (12 atoms, 48 k-points, 768-point k-mesh for the field's response in a reduced basis): 4.2 min on one H100 GPU.", "pydefect, finite-size charge corrections, 171 runs: 2 to 3 s each on 4 vCPUs (AMD EPYC), summing to 6.5 min.", "Its runs, timed or not, include those on the perfect crystal, and any on an element, but not those behind its hull of competing phases."]}}